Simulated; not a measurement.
{"material": "amorphous Al₈₀Si₁₂B₈ oxynitride with 27% N", "nominal_atomic_percent": {"Al": 33.69, "B": 3.37, "N": 15.63, "O": 42.26, "Si": 5.05}, "how_its_cells_were_made": "The learned potential PET-MAD-S 1.6 cooled 6 melts of about 101 atoms (starting temperature 3500 to 4000 K) at 96 to 110 K/ps, with its pressure corrected to DFT's, to 45% of their starting temperature, and then to 300 K in a few ps. VASP, in r²SCAN+rVV10 without spin, then relaxed each glass's atoms and volume at 0 K. Springs kept the hot anions from pairing. So fast a quench leaves more disorder than a real glass has, and the composition may really crystallise or unmix.", "cell": "Number 1 of 6. One cell's values scatter about the glass's.", "atoms_in_the_cell": {"Al": 34, "B": 4, "N": 16, "O": 43, "Si": 5}, "structure": {"method": "A learned potential's quench, last relaxed in r²SCAN+rVV10 by our DFT code.", "cubic_cell_side_angstrom": 10.362, "positions_angstrom": {"Al": [[0.99, 7.15, 4.49], [0.61, 1.26, 10.32], [4.93, 10.19, 5.56], [4.38, 4.75, 4.94], [6.63, 3.83, 8.38], [9.18, 9.42, 5.48], [1.3, 3.17, 8.1], [5.02, 4.79, 0.84], [7.39, 0.81, 7.51], [8.13, 5.36, 1.26], [7.95, 1.82, 1.39], [3.98, 2.95, 2.48], [5.56, 7.48, 0.77], [6.9, 3.74, 3.45], [5.77, 1.91, 9.85], [8.72, 6.64, 4.11], [0.33, 1.64, 4.27], [3.51, 7.47, 4.5], [4.14, 4.72, 7.89], [7.47, 0.87, 4.38], [3.24, 10.15, 9.82], [8.9, 8.52, 8.56], [9.51, 5.56, 8.34], [5.82, 2.35, 6.0], [2.55, 8.01, 1.77], [2.3, 4.98, 2.5], [6.94, 5.22, 6.24], [3.33, 7.46, 9.66], [9.07, 3.06, 6.41], [10.36, 7.3, 10.22], [6.08, 7.81, 5.07], [2.23, 9.03, 6.89], [2.06, 5.99, 7.04], [10.23, 4.04, 0.68]], "B": [[3.81, 2.37, 8.23], [2.5, 3.51, 10.24], [2.54, 1.22, 6.13], [9.01, 9.9, 0.77]], "N": [[4.97, 2.97, 7.48], [0.6, 4.36, 2.34], [8.3, 4.94, 3.17], [5.82, 5.53, 7.72], [2.33, 6.79, 3.18], [8.26, 4.45, 7.34], [6.08, 3.98, 5.11], [3.07, 3.54, 8.91], [1.05, 3.03, 10.07], [9.27, 8.79, 10.34], [9.52, 5.62, 10.3], [10.27, 2.14, 7.34], [8.77, 9.96, 7.38], [3.19, 3.94, 1.08], [7.37, 9.26, 4.43], [2.18, 7.47, 5.89]], "O": [[7.67, 2.14, 3.15], [3.33, 4.07, 3.7], [3.73, 8.84, 0.6], [3.24, 10.35, 6.12], [4.9, 6.4, 4.58], [1.67, 7.41, 0.33], [9.86, 8.03, 4.72], [10.29, 5.71, 4.58], [4.63, 8.83, 4.52], [0.73, 4.87, 7.61], [7.66, 1.92, 6.05], [3.11, 6.22, 8.44], [5.73, 3.73, 9.94], [9.3, 0.92, 0.47], [10.21, 7.28, 8.34], [6.42, 1.22, 0.87], [4.19, 1.23, 9.26], [3.25, 4.87, 6.3], [2.87, 8.95, 8.55], [8.43, 7.43, 2.57], [5.6, 8.07, 6.76], [0.76, 0.24, 8.92], [9.34, 0.59, 4.65], [0.82, 1.37, 2.63], [8.37, 9.99, 2.01], [1.84, 1.64, 5.1], [8.52, 3.47, 0.93], [4.1, 6.42, 0.83], [2.08, 0.51, 0.63], [7.18, 2.04, 8.73], [0.71, 9.84, 6.48], [7.65, 7.35, 8.3], [5.6, 1.21, 4.63], [7.45, 6.64, 5.32], [9.85, 3.2, 4.7], [5.83, 0.39, 6.96], [5.55, 3.79, 2.3], [2.09, 9.38, 2.79], [3.55, 1.3, 2.64], [5.29, 7.74, 9.37], [6.14, 8.51, 2.01], [6.53, 5.93, 0.87], [2.63, 1.92, 7.32]], "Si": [[6.07, 7.2, 8.04], [9.89, 4.43, 3.58], [10.32, 0.49, 7.56], [7.54, 8.78, 2.74], [2.19, 0.55, 2.3]]}}, "density": {"method": "The volume that VASP's r²SCAN+rVV10 gave after the learned potential's quench.", "known_error": "It was 4% from the measured density (root mean square) in 45 oxide glasses and dense films.", "g_per_cm3": 3.0}, "thermal_conductivity": {"method": "Calculated by the harmonic theory of Allen and Feldman, in r²SCAN+rVV10 without spin, by our plane-wave PAW DFT code. That relaxed the cell's atoms again at its volume, to 0.003 eV/Å, and found its force constants by perturbation theory, at 500 eV and Γ. They were interpolated to 4×4×4 wavevectors, with the long-ranged forces of the Born charges. A mode's diffusivity sums its couplings to the others by the heat flux, and we gave that sum's delta function a Gaussian's standard deviation of 1.6 meV, which is four spacings of the lower half of the modes. The modes have Bose–Einstein statistics, and the structure is frozen at every temperature. Anharmonicity, the long free paths of sound waves, any electrons' heat and a film's interfaces are left out.", "known_error": "It usually reads low, and it failed its check on films. For about 55 bulk oxide glasses at room temperature, it gave a median 0.8 of the measured value, and 0.65 to 1.1 for eight in ten. About a quarter of those were measured as diffusivities, which we multiplied by our own heat capacities. For 19 oxide and nitride films the median was 0.8 too, but that range was 0.5 to 1.6, and it predicted the changes between one laboratory's films no better than assuming none. In–Zn and In–Ga–Zn oxides read 0.45 to 0.75, and no oxide of Hf or Zr could be checked. Other temperatures are nearly unchecked, and the cold values can be much lower still, as Si₃N₄'s was at 100 K.", "at_300_k_w_per_m_k": 1.36, "along_x_y_and_z_at_300_k_w_per_m_k": [1.37, 1.47, 1.25], "by_temperature_w_per_m_k": {"100 K": 0.531, "150 K": 0.829, "200 K": 1.06, "250 K": 1.23, "300 K": 1.36, "400 K": 1.53, "500 K": 1.63, "600 K": 1.69}}, "dielectric_response": {"method": "Perturbation theory in r²SCAN+rVV10 by our DFT code, on a shifted 2×2×2 mesh, with the ions' part from the harmonic modes at Γ. One soft mode can dominate that part in a cell.", "known_error": "These weren't themselves checked against measurements. In 356 oxide cells both constants were a median 2% above those of a method in VASP, whose static constant erred by about 25% against measured oxides. That one was 1.6 to 1.8 times too high for five of nine films with much La or Zr, and only 0.4 to 0.6 of the four highest measured constants, those of Nb₂O₅, SrTa₂O₆, LaLuO₃ and a bismuth borate.", "electronic_dielectric_constant": 3.1, "static_dielectric_constant": 8.69, "mean_born_charges_e": {"Al": 2.71, "B": 2.22, "N": -2.21, "O": -1.89, "Si": 3.07}}, "run_times": ["r²SCAN+rVV10 relaxation, perturbation theory with a field and Allen–Feldman sums in our DFT code (102 atoms): 633 s on 16 vCPUs (AMD EPYC)."]}